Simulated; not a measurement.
{"formula": "Zr4Os2N", "space_group": "Fd-3m", "property": "electric field gradients and quadrupole couplings", "method": {"name": "r²SCAN", "program": "dft", "known_error": "These runs use's own PAW data, which differ from the ground state's."}, "notes": ["The gradients are for atoms at rest. Vzz is the tensor's principal value of largest size. A coupling is the size of eQVzz/h, for the isotope's tabulated quadrupole moment Q (Stone, IAEA, INDC(NDS)-0833, 2021). A site's number counts its element's sites in the structure's order.", "Spin–orbit coupling is left out, which can move the gradients at and beside Os. In our tests it moved some heavy elements' by next to nothing, and Bi's in Bi₂Se₃ by over half.", "We haven't compared a gradient at Os with measurement, so the known error doesn't cover it."], "caution": "Some of these results are doubtful; see the notes after them.", "values": {"sites": {"Zr1": {"Vzz_1e21_V_per_m2": 5.02, "asymmetry": 0.0, "isotope": "91Zr", "quadrupole_coupling_size_MHz": 21.4, "highest_NQR_line_MHz": 6.41}, "Zr2": {"Vzz_1e21_V_per_m2": 6.66, "asymmetry": 0.48, "isotope": "91Zr", "quadrupole_coupling_size_MHz": 28.4, "highest_NQR_line_MHz": 8.17}, "Os": {"Vzz_1e21_V_per_m2": -3.05, "asymmetry": 0.0, "Vzz_axis": "along ⟨111⟩", "isotope": "189Os", "quadrupole_coupling_size_MHz": 63.4, "highest_NQR_line_MHz": 31.7}, "N": {"Vzz_1e21_V_per_m2": 0.42, "asymmetry": 0.0, "isotope": "14N", "quadrupole_coupling_size_MHz": 0.207, "highest_NQR_line_MHz": 0.155}}}, "structure": {"origin_choice": 2, "cell": {"a": 12.39}, "sites": [["Zr", "16c", 0, 0, 0], ["Zr", "48f", 0.4399, 0.125, 0.125], ["Os", "32e", 0.2113, 0.2113, 0.2113], ["N", "16d", 0.5, 0.5, 0.5]], "relaxed_in": "r²SCAN", "starting_structure": "a calculated one from the Materials Project"}, "ground_state": {"method": "r²SCAN", "program": "dft", "energy_above_hull_meV_per_atom": 32, "magnetic_order": "none"}, "notes_on_the_results": {"notes": ["Among the atoms of Os, Vzz lies along 4 different directions.", "By Löwdin's projections in the DFT code, Os's d orbitals hold 7.06 electrons, and dxy + dx²−y² − (dxz + dyz)/2 − dz² is +0.07, with z along the axis of Vzz. These counts move charge from anions to cations, so they compare only between sites with like neighbours, and to about 0.03 electron. A positive imbalance makes Vzz more positive, but uneven p orbitals, which aren't counted, often outweigh it.", "At Zr1, Zr2 and N, a coarser mesh of k-points may change the gradient by up to a quarter, or by 0.04 × 10²¹ V/m² where it is small.", "The remaining notes are on the crystal's structure and ground state.", "Spin–orbit coupling takes the ground state's density of states at the Fermi level from 0.33 to 0.41 per eV per atom."]}, "run_times": {"this_property": ["r²SCAN single point with electric field gradients (28 atoms, 6×6×6 k-mesh): 49 s on 4 vCPUs (Intel Xeon).", "r²SCAN single point with electric field gradients on a coarser k-mesh as a check (28 atoms, 5×5×5 k-mesh): 22 s on 4 vCPUs (Intel Xeon).", "r²SCAN single point (28 atoms, 6×6×6 k-mesh): 17 s on 16 vCPUs (Intel Xeon).", "Together these used 9.3 vCPU-minutes."]}}